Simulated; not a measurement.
{"formula": "ZnFe2F6", "space_group": "P2_1/c", "property": "magnetic ground state among collinear orders", "method": {"name": "r²SCAN+U (U = 2.5 eV on Fe)", "program": "dft", "known_error": "On oxides and halides with a U in our tests, it told rightly whether a magnet has a net moment or is an antiferromagnet in 158 of 184, missed measured ordered moments by 0.3 μB on average, and gave an order to 10 of 11 that really have none. Its competing phases and elements may have used any of our builds. Put on one zero, their energies agreed within 0.13 meV per atom in nine of ten, but about one magnetic run in fifty ended in another state."}, "notes": ["The moments are spins alone, and a site's is that within a sphere whose radius is about 0.4 of its atom's shortest bond.", "In our tests on five chlorides and bromides, the gap in r²SCAN with a U was up to 1.5 eV too narrow. We have tested no fluoride, whose gap may be several eV too narrow."], "caution": "Some of these results are doubtful; see the notes after them.", "values": {"magnetic_order": "antiferromagnetic", "kind_of_order_is_decided_in_this_method": true, "net_moment_μB_per_formula_unit": 0.0, "site_moments_μB": {"Fe": [3.44, -3.44]}, "list_of_orders": [{"order": "the ground state's order (spins opposed in all of the Fe–Fe pairs at 3.25 Å, all at 3.76 Å, all at 3.84 Å and 1/3 at 5.45 Å)", "energy_meV_per_magnetic_atom": -8.2}, {"order": "spins opposed in none of the Fe–Fe pairs at 3.25 Å, all at 3.76 Å, all at 3.84 Å and none at 5.45 Å", "energy_meV_per_magnetic_atom": -8.0}, {"order": "spins opposed in none of the Fe–Fe pairs at 3.25 Å, all at 3.76 Å, none at 3.84 Å and all at 5.45 Å", "energy_meV_per_magnetic_atom": -4.4}, {"order": "spins opposed in none of the Fe–Fe pairs at 3.25 Å, half at 3.76 Å, half at 3.84 Å and 1/3 at 5.45 Å", "energy_meV_per_magnetic_atom": -4.2}, {"order": "parallel spins", "energy_meV_per_magnetic_atom": 0}]}, "structure": {"cell": {"a": 5.442, "b": 4.821, "c": 10.149, "beta": 121}, "sites": [["Zn", "2a", 0, 0, 0], ["Fe", "4e", 0.3155, 0.0013, 0.8132], ["F", "4e", 0.0044, 0.2256, 0.1687], ["F", "4e", 0.3223, 0.1981, 0.9967], ["F", "4e", 0.3331, 0.7282, 0.6705]], "relaxed_in": "r²SCAN+U (U = 2.5 eV on Fe)", "starting_structure": "a calculated one from the Alexandria database"}, "ground_state": {"method": "r²SCAN+U", "program": "dft", "energy_above_hull_meV_per_atom": 48}, "notes_on_the_results": {"notes": ["By their coarse meshes of k-points, the list's energies can be several meV off.", "Another structure of this formula, one from Alexandria in space group P4_2/mnm, lies 45 meV per atom below the crystal.", "Spins are opposed in all of the Fe–Fe pairs at 3.25 Å and in all at 3.76 Å. The spins form alternating (1 0 −2) layers, 1.7 to 2.8 Å apart.", "This is the lowest state found from 14 collinear starts. The list's distances and energies, per Fe, are from rougher runs with fewer k-points, on the structure relaxed from parallel spins. With the full k-points, and relaxed only where that promised a gain, this state lies 8.2 meV per Fe below parallel spins. Relaxing this order promised next to no gain, so its structure is the one to which the parallel start relaxed. The list leaves out further states, from −4.1 up.", "The electrons with a U may settle in several states, and this is the lowest that a search found in this cell."]}}